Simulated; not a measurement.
{"formula": "Sr(OH)2", "space_group": "Pnma", "property": "refractive index and optical absorption", "method": {"name": "r²SCAN by independent particles, moved to HSE06's gap, without excitons, local fields, phonons or spin–orbit coupling", "program": "our DFT code", "known_error": "In our tests on 54 crystals with direct gaps over 1.2 eV, it missed the refractive index measured below the gap by 3% on average, while Abbe numbers were about a quarter too high, and absorption near the edge was often only half the measured."}, "notes": ["The remaining notes are on the crystal's structure and ground state.", "The gap in r²SCAN is typically 20 to 30% too narrow, by our tests."], "structure": {"cell": {"a": 9.833, "b": 3.915, "c": 6.041}, "sites": [["Sr", "4c", 0.1602, 0.25, 0.102], ["O", "4c", 0.3737, 0.25, 0.8706], ["O", "4c", 0.3939, 0.25, 0.3473], ["H", "4c", 0.4093, 0.25, 0.1885], ["H", "4c", 0.4717, 0.25, 0.8718]], "relaxed_in": "r²SCAN", "starting_structure": "a calculated one from the Materials Project"}, "values": {"refractive_index_at_long_wavelengths": 1.6, "electronic_permittivity": 2.56, "refractive_index_at_589_nm": 1.61, "refractive_index_at_589_nm_by_polarisation": {"along a": 1.61, "along b": 1.61, "along c": 1.62}, "birefringence_at_long_wavelengths": 0.014, "birefringence_at_589_nm": 0.016, "abbe_number": 60, "onset_of_direct_absorption_at_1_per_μm_eV": 6.1, "onset_above_band_gap_eV": 0.18, "onset_of_direct_absorption_at_10_per_μm_eV": 6.89, "direct_absorption_at_589_nm_per_μm": 0, "efficiency_of_an_ideal_solar_cell_0.5_μm_thick_by_direct_absorption_percent": 0.0}, "measured": ["Measured: refractive index 1.599 (at 589 nm, middle principal value).", "Measured: refractive index 1.61 (at 589 nm, greatest principal value).", "Measured: refractive index 1.588 (at 589 nm, least principal value)."], "ground_state": {"method": "r²SCAN", "program": "our DFT code", "energy_above_hull_meV_per_atom": 0, "magnetic_order": "none"}, "notes_on_the_results": {"notes": ["Every transition is moved up by 1.14 eV, which makes the least direct gap 6.08 eV, as in HSE06. The band gap in HSE06 is 5.92 eV, and without phonons nothing is absorbed between the two.", "The transition across r²SCAN's least direct gap, at Γ, is allowed: its Kane energy 2|p|²/m is 2.54 eV, as a mean over polarisations (0.00 along a, 7.6 along b and 0.00 along c).", "Some polarisation reaches 1 per μm at 6.08 eV, and at 6.34 eV all of them do, a spread of 0.27 eV. By axis, it is first reached at 6.34 eV along a, 6.08 eV along b and 6.25 eV along c.", "Up to 13 eV, the mean ε₂, smoothed, has peaks of 1.6 at 8.3 eV and 2.7 at 10.4 eV.", "The onsets share the error of HSE06's gap. In our tests on crystals other than halides to which it gave 4 to 6 eV, HSE06 missed 14 measured band gaps by 0.4 eV on average, nearly always too narrow, and 28 edges of absorption by as much, either way.", "The remaining notes are on the crystal's structure and ground state.", "An estimate puts this formula's other structure higher. It rests on a stored DFT result in ABINIT's r²SCAN, shifted by a fit to the scale of our DFT code's r²SCAN. Only the shift depends on a structure that a learned potential relaxed."]}, "run_times": {"this_property": ["Our DFT code, HSE06 single point with band energies (20 atoms, 30 k-points, bands at 7 k-points): 16 s on 16 vCPUs (AMD EPYC).", "Our DFT code, r²SCAN single point with independent-particle optics, 2 runs (20 atoms, 105 k-points): 18 s (1 k-point for the optics, 56 empty bands) and 2.0 min (74 empty bands) on 4 vCPUs (AMD EPYC).", "Together these used 13 vCPU-minutes."]}}